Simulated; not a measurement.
{"formula": "SrMnTi(PO4)3", "space_group": "Cc", "property": "piezoelectric response", "method": {"name": "r²SCAN+U (U = 1.7 eV on Mn and 1.4 eV on Ti), from the Berry phases and stresses of strained cells, the Born charges and the vibrations at Γ, at 0 K", "program": "dft", "known_error": "In our tests of r²SCAN on three crystals like wurtzite, d₃₃ was 2 to 20% from the measured one, and a soft crystal's coefficients, or those whose electrons' and atoms' parts largely cancel, can be much further off; none of those tests was on a magnet."}, "notes": ["The coefficients are the independent ones of one domain, in Voigt's notation, with x along a and y in the plane of a and b. e is for a held strain, and d for a free crystal. Both change sign in the inverted crystal.", "The remaining notes are on the crystal's structure and ground state.", "In our tests on oxides, the gap in r²SCAN with a U missed measured ones by 0.5 eV on average, and was about as often too wide as too narrow.", "r²SCAN+U can choose the wrong magnetic order, or give one to a crystal that really has none.", "With a U, an order of the d orbitals can distort a crystal far more than it really does."], "caution": "Some of these results are doubtful; see the notes after them.", "values": {"largest_longitudinal_e_C_per_m2": null, "largest_longitudinal_d_pC_per_N": null, "largest_shear_d_pC_per_N": null, "size_of_hydrostatic_d_pC_per_N": null, "largest_longitudinal_g_mV_m_per_N": null, "largest_thickness_coupling_k2_percent": null, "largest_shear_thickness_coupling_k2_percent": null, "largest_clamped_film_e31f_C_per_m2": null, "largest_harvesting_figure_GPa": null, "e_C_per_m2": null, "d_pC_per_N": null}, "structure": {"cell": {"a": 14.867, "b": 8.398, "c": 9.18, "beta": 124.82}, "sites": [["Sr", "4a", 0, 0.2334, 0], ["Mn", "4a", 0.1446, 0.2468, 0.4444], ["Ti", "4a", 0.3552, 0.252, 0.0457], ["P", "4a", 0.1045, 0.1011, 0.7425], ["P", "4a", 0.2488, 0.4642, 0.2337], ["P", "4a", 0.3941, 0.1044, 0.7477], ["O", "4a", 0.0102, 0.1908, 0.7318], ["O", "4a", 0.0926, 0.1016, 0.5683], ["O", "4a", 0.099, 0.0743, 0.2819], ["O", "4a", 0.1685, 0.4302, 0.576], ["O", "4a", 0.18, 0.3467, 0.2548], ["O", "4a", 0.2099, 0.1791, 0.8981], ["O", "4a", 0.2953, 0.1836, 0.5873], ["O", "4a", 0.3267, 0.4392, 0.9067], ["O", "4a", 0.3279, 0.376, 0.2028], ["O", "4a", 0.391, 0.0781, 0.2242], ["O", "4a", 0.4012, 0.1311, 0.921], ["O", "4a", 0.4947, 0.172, 0.7621]], "relaxed_in": "r²SCAN+U (U = 1.7 eV on Mn and 1.4 eV on Ti)", "starting_structure": "a guess, made by putting other elements into a known structure and scaling its cell"}, "ground_state": {"method": "r²SCAN+U", "program": "dft", "energy_above_hull_meV_per_atom": 21, "magnetic_order": "ferromagnetic"}, "notes_on_the_results": {"notes": ["No reliable coefficients were found. With the atoms free, the lowest eigenvalue of the elastic constants, which counts a shear's constant twice, is −96.5 GPa. That rests on the vibration at 10 cm⁻¹, a small error in which would change it greatly, so the calculation can't tell whether the crystal is mechanically stable. The lowest eigenvalue belongs to a strain in the proportions ε₄ = −0.1, ε₆ = 1, with x along a and y in the plane of a and b. What the strained cells gave in r²SCAN+U follows. Those numbers are for a cell that is held in this shape, and don't count as results. Elastic constants, with the atoms free and no field: C₁₁ = 173, C₁₂ = 64.1, C₁₃ = 88.9, C₂₂ = 149, C₂₃ = 77.2, C₃₃ = 200, C₄₄ = 50.3, C₅₅ = 43.6, C₆₆ = −47.5, C₁₅ = 2.5, C₂₅ = −14.4, C₃₅ = −6.6 and C₄₆ = 8.8 GPa. Piezoelectric stress coefficients, with x along a and y in the plane of a and b: e₁₁ = 0.20, e₁₂ = 0.14, e₁₃ = 0.20, e₁₅ = 0.05, e₂₄ = 0.24, e₂₆ = −0.62, e₃₁ = −0.06, e₃₂ = −0.30, e₃₃ = 0.02 and e₃₅ = 0.07 C/m².", "The lowest vibration at Γ, at 10 cm⁻¹, is too near zero to tell whether the crystal would distort.", "The remaining notes are on the crystal's structure and ground state.", "The crystal's relaxation began in space group R3c with 36 atoms in the primitive cell, and didn't keep that symmetry.", "The gap depends on the magnetic order: on the k-points of the final runs in r²SCAN+U, an order with opposed spins at +3.5 meV per Mn has a gap about 0.4 eV wider than the given order's."]}, "run_times": {"this_property": ["r²SCAN+U finite-difference Γ-point phonons with their ground state, 2 runs (36 atoms, spin-polarised): 75 min (48 k-points) and 4.4 h (192 k-points) on 16 vCPUs (Intel Xeon).", "r²SCAN+U single point with Berry-phase polarisation, 118 runs (36 atoms, spin-polarised): from 27 s (4×4×4 k-mesh) to 5.6 min (5×5×5 k-mesh) on 16 vCPUs, summing to 5.0 h.", "HSE06 single point (36 atoms, 24 k-points, spin-polarised): 33 min on 16 vCPUs (Intel Xeon).", "HSE06 DFPT permittivity and Born charges with their ground state (36 atoms, 24 k-points, further k-points of its own for the field's response, spin-polarised): 31 min on 32 vCPUs (Intel Xeon).", "Together these used 196 vCPU-hours."]}}